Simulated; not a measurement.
{"formula": "Y2HfIr2In3", "space_group": "Amm2", "property": "orbital make-up of the electronic states", "method": {"name": "r²SCAN, with Löwdin's projections of the states", "program": "our DFT code", "known_error": "In our tests on 61 crystals, our DFT code and VASP agreed within 0.05 eV on a centre and 1 point on a share nine times in ten, but another choice of orbitals often changes a share by 10 to 60% of itself, and typically moves a centre by 0.1 eV, or by 0.3 for an early metal's d and 0.7 for a metal's p."}, "notes": ["Our DFT code projects the states on free atoms' orbitals, made orthogonal by Löwdin's method, and our own script averages over energy, so counts and shares are approximate.", "A shell's centre is the mean energy of the middle 80% of its filled states, over all its element's atoms, and its marks are the means around their 10% and 90% points. Its count includes its share of the bonds, so a formally empty shell has one too.", "Energies are from the Fermi level, and states are counted down to −12 eV, or −17 for Y 4d, Hf 5d, In 5s and In 5p. A shell may have gaps between its marks, so its centre is a mean and needn't be a level. Weight in a distant band can pull a mark far out, and the centre too.", "Densities of states are of both spins, and are converged to about 5%, except beside narrow peaks and in dips. Those at the Fermi level are averaged over about 0.1 eV, so beside a steep edge they take in its tail.", "The rest of the states lies in shells that aren't named, such as most elements' outer s, or in no orbital, as between the atoms. Most metals' empty p shells aren't projected on, so their neighbours' counts and shares take in part of that weight.", "The d shell of Y is wide enough to take in part of the neighbours' states, so its weight in the filled states and at the Fermi level can be too high.", "These states are calculated without spin–orbit coupling, which would split Hf 5d, In 5p and Ir 5d."], "structure": {"cell": {"a": 3.491, "b": 13.123, "c": 7.633}, "sites": [["Y", "4d", 0, 0.2103, 0], ["Hf", "2a", 0, 0, 0.3579], ["Ir", "4e", 0.5, 0.1537, 0.2952], ["In", "2b", 0.5, 0, 0.0207], ["In", "4e", 0.5, 0.1139, 0.6686]], "relaxed_in": "r²SCAN", "starting_structure": "a calculated one from the Open Quantum Materials Database"}, "values": {"filled_shells": {"Y 4d": {"electrons_per_atom": 2.1, "centre_eV": -2.44, "lower_mark_eV": -5.4, "upper_mark_eV": -0.4}, "Hf 5d": {"electrons_per_atom": 2.9, "centre_eV": -2.78, "lower_mark_eV": -5.2, "upper_mark_eV": -0.5}, "Ir 5d": {"electrons_per_atom": 8.1, "centre_eV": -2.57, "lower_mark_eV": -3.8, "upper_mark_eV": -1.2}, "In 5s": {"electrons_per_atom": 1.1, "centre_eV": -5.87, "lower_mark_eV": -8.1, "upper_mark_eV": -1.9}, "In 5p": {"electrons_per_atom": 2.2, "centre_eV": -2.72, "lower_mark_eV": -6.4, "upper_mark_eV": -0.4}}, "states_at_the_fermi_level_per_eV_per_atom": 0.47, "mean_states_per_eV_per_atom_in_ranges_from_the_fermi_level": {"−1.5 to 0 eV": 0.61, "−0.3 to 0 eV": 0.53, "0 to 0.3 eV": 0.49, "0 to 1.5 eV": 0.41}, "shares_at_the_fermi_level_percent": {"In 5p": 33, "Y 4d": 23, "Ir 5d": 20, "Hf 5d": 13, "In 5s": 3, "the rest": 8}, "states_at_the_fermi_level_per_eV_per_atom_of_its_element": {"Y 4d": 0.43, "Hf 5d": 0.47, "Ir 5d": 0.37, "In 5s": 0.039, "In 5p": 0.41}}, "ground_state": {"method": "r²SCAN", "program": "our DFT code", "energy_above_hull_meV_per_atom": 98, "magnetic_order": "none"}, "notes_on_the_results": {"notes": ["Within 1.5 eV of the Fermi level the density of states, per eV and atom and averaged over about 0.1 eV, is highest (0.87) at −0.60 eV. Within 1.5 eV of the Fermi level it is lowest (0.31) at +0.90 eV."]}, "run_times": {"this_property": ["Our DFT code, r²SCAN single point with density of states (8 atoms, 360 k-points, 1,900-point k-mesh for the density of states): 40 s on 16 vCPUs (AMD EPYC)."]}}